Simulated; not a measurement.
{"formula": "Ag8TiS6", "space_group": "Pna2_1", "property": "point defect", "of": {"defect": "S vacancy", "site_is_one_of": [["S", "4a", 0.0024, 0.7176, 0.1099], ["S", "4a", 0.1272, -0.0155, 0.3631], ["S", "4a", 0.1241, 0.8027, 0.7478], ["S", "4a", 0.1192, 0.2623, -0.0038], ["S", "4a", 0.121, 0.4856, 0.347], ["S", "4a", 0.2448, 0.7399, 0.1023]]}, "method": {"name": "r²SCAN supercell at one k-point, searched from several starting structures in PBEsol, corrected for its size, and set against HSE06's band edges", "program": "VASP 6.6.1, with our DFT code for the band edges and the permittivity, and pydefect 0.10.1 for the correction", "known_error": "Seven anion vacancies' levels were 0.6 eV from measured ones on average; formation energies were 0.5 eV off for Schottky and Frenkel pairs, nearly all in halides, and a like calculation of neutral oxygen vacancies was 0.8 eV off."}, "notes": ["The remaining notes are on the crystal's structure and ground state.", "r²SCAN puts Cu's and Ag's filled d levels too high, so such a compound's gap is typically 0.6 to 1.1 eV too narrow, and can close."], "caution": "Some of these results are doubtful; see the notes after them.", "structure": {"cell": {"a": 15.195, "b": 7.483, "c": 10.641}, "sites": [["Ag", "4a", 0.0153, 0.0061, 0], ["Ag", "4a", 0.0464, 0.2232, 0.2279], ["Ag", "4a", 0.0847, 0.6079, 0.5602], ["Ag", "4a", 0.0895, 0.5673, 0.9076], ["Ag", "4a", 0.1268, 0.2295, 0.7587], ["Ag", "4a", 0.2281, 1.0107, 0.9452], ["Ag", "4a", 0.2282, 0.8816, 0.5591], ["Ag", "4a", 0.2377, 0.5537, 0.7284], ["Ti", "4a", 0.1251, 0.7412, 0.2327], ["S", "4a", 0.0024, 0.7176, 0.1099], ["S", "4a", 0.1272, -0.0155, 0.3631], ["S", "4a", 0.1241, 0.8027, 0.7478], ["S", "4a", 0.1192, 0.2623, -0.0038], ["S", "4a", 0.121, 0.4856, 0.347], ["S", "4a", 0.2448, 0.7399, 0.1023]], "relaxed_in": "r²SCAN", "starting_structure": "a measured one from the Crystallography Open Database"}, "values": {"stable_charges": null, "transition_levels": null, "formation_energy_with_fermi_level_at_valence_band_top_eV": null, "formation_energy_with_fermi_level_in_mid_gap_eV": null}, "ground_state": {"method": "r²SCAN", "program": "our DFT code", "energy_above_hull_meV_per_atom": 4, "magnetic_order": "none"}, "notes_on_the_results": {"notes": ["Charges from +2 to 0 were calculated, in a supercell of 120 atoms whose images lie 13.0 Å apart. There, at one mean-value k-point, away from Γ, VASP relaxed five defect structures with PBEsol, and then, with r²SCAN, the best at each charge that the defect held. A relaxation stops, often at its first step in the second functional, once it is predicted to gain under 4 meV more in the first or 8 meV in the second, and that gain is counted. One that runs out of steps may have up to 50 meV left. The size correction (after Kumagai and Oba) uses a static permittivity taken as 19 to 20 by axis. In our DFT code's perturbation theory with r²SCAN a polar vibration is too near zero in frequency to fix the permittivity, and that vibration is taken as real and very soft. Of the six sites that S has, only three were calculated.", "The band edges are HSE06's, by our DFT code, 1.5 eV apart. Aligned by the mean electrostatic potential, HSE06's valence-band top lies 0.47 eV below r²SCAN's, and its conduction-band bottom 0.11 eV above r²SCAN's, whose gap is 0.93 eV with the supercell's settings. Unless it is said below, a deep level stays put while those edges move, so its depth changes by that edge's shift.", "The defect's levels aren't settled, since at a charge of +2 and 0 the whole cell rearranged. Started from the same rearrangement, the perfect supercell falls by 0.59 eV in PBEsol, so at the search's rough settings the crystal itself isn't stable.", "These further numbers aren't settled. States at a charge of +2 and 0 aren't counted, since the whole cell rearranged. If they are counted, then by r²SCAN's own states, at +2 and 0, (+2/0) lies 0.39 eV above the valence-band top. A rearranged cell's energy may include the 0.59 eV that the perfect supercell gains too. The formation energy in mid-gap is then 1.83 eV, under the conditions of growth that favour the defect most.", "The remaining notes are on the crystal's structure and ground state.", "The crystal's relaxation moved far from the starting structure."]}, "run_times": {"this_property": ["Our DFT code, r²SCAN single point (60 atoms, 12 k-points): 25 s on 16 vCPUs (AMD EPYC).", "Our DFT code, HSE06 single point with band energies (60 atoms, 4 k-points, bands at 1 k-point): 47 min on 32 vCPUs (AMD EPYC).", "Our DFT code, r²SCAN single point with band energies (60 atoms, 16 k-points, bands at 4 k-points): 33 s on 16 vCPUs (AMD EPYC).", "Our DFT code, r²SCAN DFPT Γ-point phonons, permittivity and Born charges with their ground state (60 atoms, 24 k-points, further k-points of its own for the field's response): 41 min on 16 vCPUs (AMD EPYC).", "pydefect, finite-size charge corrections, 5 runs: 2 to 4 s each on 4 vCPUs (AMD EPYC), summing to 15 s.", "Its runs, timed or not, include those on the perfect crystal, and any on an element, but not those behind its hull of competing phases."]}}